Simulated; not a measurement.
{"formula": "RbAgAl2Br8", "space_group": "P-3", "property": "spin–orbit splittings at the band edges", "method": {"name": "r²SCAN with spin–orbit coupling", "program": "dft", "known_error": "In our tests on 11 semiconductors with no atom heavier than tellurium, r²SCAN's split-off energies were typically 5% under the measured ones (in Carrier and Wei, arXiv:cond-mat/0403409), while its gaps are usually too narrow, and its spin splittings have had only one test against measurement (Sakano et al., arXiv:1205.3005)."}, "notes": ["The bands, and so the gap, were made self-consistent with spin–orbit coupling, with no atom moved.", "The crystal has an inversion, which with time reversal keeps every level twofold, so no band's spins are split.", "The remaining notes are on the crystal's structure and ground state.", "r²SCAN+rVV10 puts Cu's and Ag's filled d levels too high, so such a compound's gap is typically 1 to 2 eV too narrow, and can close."], "structure": {"cell": {"a": 6.674, "c": 9.623}, "sites": [["Rb", "1a", 0, 0, 0], ["Ag", "1b", 0, 0, 0.5], ["Al", "2d", "1/3", "2/3", 0.248], ["Br", "2d", "1/3", "2/3", 0.0085], ["Br", "6g", -0.0002, 0.3398, 0.3212]], "relaxed_in": "r²SCAN+rVV10", "starting_structure": "a calculated one from the Alexandria database"}, "values": {"r²SCAN_gap_without_the_coupling_eV": 3.71, "r²SCAN_gap_with_the_coupling_eV": 3.69, "valence_top_at": "M", "conduction_bottom_at": "Γ", "valence_spin_splitting_meV": 0, "valence_spin_splitting_coefficient_α_eV_Å": 0, "conduction_spin_splitting_meV": 0, "conduction_spin_splitting_coefficient_α_eV_Å": 0}, "ground_state": {"method": "r²SCAN+rVV10", "program": "dft", "energy_above_hull_meV_per_atom": 0, "magnetic_order": "none"}, "notes_on_the_results": {"notes": ["Without the coupling, neither edge is a threefold level that lies clear of the other bands, so no split-off energy is given."]}, "run_times": {"this_property": ["r²SCAN single point, 2 runs (12 atoms): 8 s (24 k-points) and 18 s (150 k-points) on 4 vCPUs (Intel Xeon).", "r²SCAN single point with band energies, 2 runs (12 atoms, 24 k-points): 9 s (bands at 31 k-points) and 10 s (bands at 10 k-points) on 4 vCPUs (Intel Xeon).", "r²SCAN+SOC single point with band energies (12 atoms, 24 k-points, with a search for the band edges over many further k-points): 17 s on 16 vCPUs (Intel Xeon).", "Together these used 7.5 vCPU-minutes."]}}